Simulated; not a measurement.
{"formula": "BaAg2SiSe4", "space_group": "I222", "property": "Seebeck coefficient against doping and temperature", "of": {"carriers": "electrons"}, "method": {"name": "Boltzmann equation at a constant relaxation time, on HSE06's bands with spin–orbit coupling, as our own script fitted them to its levels and r²SCAN's", "program": "The DFT code and BoltzTraP2 26.3.1", "known_error": "In our tests on 16 doped crystals with gaps under 1 eV in r²SCAN, it missed 66 measured coefficients by 20 μV/K in the median, and nine in ten by under 70."}, "notes": ["BoltzTraP2 interpolated the bands from 165 k-points that symmetry leaves distinct, and misses further points near the edges by about 1 meV.", "Each mass is that of one parabolic band with as many electrons and the same conductivity or Seebeck coefficient.", "The values without an axis are for grains of all orientations side by side.", "While one sign of carrier conducts, the coefficient depends on how the relaxation time changes with energy, and not on its length. The second set of values has scattering in proportion to the density of states, which in doped crystals missed measurements by more, nearly always falling short, and sometimes had the wrong sign.", "Doping only moves the Fermi level in the static crystal's bands, which is crude at 10²¹ per cm³. Phonon drag and polarons are left out, and whether the crystal can be so doped or so heated isn't calculated.", "The remaining notes are on the crystal's structure and ground state.", "r²SCAN+rVV10 puts Cu's and Ag's filled d levels too high, so such a compound's gap is typically 0.6 to 1.1 eV too narrow, and can close."], "caution": "Some of these results are doubtful; see the notes after them.", "structure": {"cell": {"a": 7.004, "b": 7.204, "c": 8.172}, "sites": [["Ag", "4i", 0, 0, 0.3116], ["Ba", "2b", 0.5, 0, 0], ["Si", "2d", 0, 0.5, 0], ["Se", "8k", 0.1869, 0.3115, 0.8436]], "relaxed_in": "r²SCAN+rVV10", "starting_structure": "a calculated one, made by putting other elements into a structure from the Materials Project or the Crystallography Open Database and relaxing it with the learned potential PET-OMat"}, "values": {"net_doping_per_cm3": [1e+18, 1e+19, 1e+20, 1e+21], "seebeck_coefficient_microvolt_per_K": {"300 K": [-307, -132, -54, null], "600 K": [-408, -222, -102, null], "900 K": [-485, -294, -146, null]}, "seebeck_coefficient_with_scattering_by_density_of_states_microvolt_per_K": {"300 K": [-256, -91, 4, null], "600 K": [-340, -152, -16, null], "900 K": [-395, -202, -46, null]}, "seebeck_coefficient_by_axis_microvolt_per_K": {"a": {"300 K": [-308, -133, -50, null], "600 K": [-408, -221, -97, null], "900 K": [-482, -290, -142, null]}, "b": {"300 K": [-306, -131, -52, null], "600 K": [-407, -220, -99, null], "900 K": [-482, -290, -142, null]}, "c": {"300 K": [-306, -131, -64, null], "600 K": [-413, -228, -115, null], "900 K": [-497, -307, -161, null]}}, "conductivity_over_relaxation_time_1e18_per_ohm_m_s": {"300 K": [0.12, 1.2, 9.5, null], "600 K": [0.11, 1.1, 9.0, null], "900 K": [0.1, 0.98, 8.2, null]}, "conductivity_over_relaxation_time_by_axis_1e18_per_ohm_m_s": {"a": {"300 K": [0.18, 1.7, 13, null], "600 K": [0.16, 1.6, 13, null], "900 K": [0.14, 1.4, 11, null]}, "b": {"300 K": [0.12, 1.1, 8.7, null], "600 K": [0.11, 1.0, 8.2, null], "900 K": [0.093, 0.91, 7.5, null]}, "c": {"300 K": [0.077, 0.74, 6.3, null], "600 K": [0.072, 0.7, 6.2, null], "900 K": [0.066, 0.65, 5.8, null]}}, "undoped_seebeck_coefficient_microvolt_per_K": {"600 K": -239, "900 K": -147}, "undoped_seebeck_coefficient_with_scattering_by_density_of_states_microvolt_per_K": {"600 K": -531, "900 K": -301}, "undoped_seebeck_coefficient_by_axis_microvolt_per_K": {"a": {"600 K": -334, "900 K": -210}, "b": {"600 K": -141, "900 K": -67}, "c": {"600 K": -192, "900 K": -140}}, "undoped_conductivity_over_relaxation_time_1e18_per_ohm_m_s": {"600 K": 1.5e-05, "900 K": 0.0015}, "undoped_conductivity_over_relaxation_time_by_axis_1e18_per_ohm_m_s": {"a": {"600 K": 2e-05, "900 K": 0.002}, "b": {"600 K": 1.5e-05, "900 K": 0.0015}, "c": {"600 K": 9.5e-06, "900 K": 0.00098}}, "undoped_carriers_of_each_sign_per_cm3": {"600 K": 79000000000000.0, "900 K": 8600000000000000.0}, "fermi_level_above_the_conduction_band_bottom_eV": {"300 K": [-0.02, 0.06, 0.26, null], "600 K": [-0.11, 0.03, 0.24, null], "900 K": [-0.23, -0.04, 0.2, null]}, "conductivity_mass_in_electron_masses": {"300 K": [0.23, 0.24, 0.3, null], "600 K": [0.25, 0.25, 0.31, null], "900 K": [0.28, 0.29, 0.34, null]}, "seebeck_mass_in_electron_masses": {"300 K": [0.23, 0.24, 0.39, null], "600 K": [0.26, 0.27, 0.39, null], "900 K": [0.31, 0.32, 0.42, null]}, "highest_power_factor_over_relaxation_time_1e10_W_per_m_K2_s": {"300 K": 2.9, "600 K": 10, "900 K": 20}, "doping_at_that_power_factor_per_cm3": {"300 K": 2e+20, "600 K": 2e+20, "900 K": 3e+20}, "seebeck_coefficient_at_that_power_factor_microvolt_per_K": {"300 K": -47, "600 K": -81, "900 K": -102}, "with_a_coefficient_of_at_least_100_microvolt_per_K": {"highest_power_factor_over_relaxation_time_1e10_W_per_m_K2_s": {"300 K": 2.1, "600 K": 9.4}, "doping_at_that_power_factor_per_cm3": {"300 K": 1e+19, "600 K": 1e+20}, "seebeck_coefficient_at_that_power_factor_microvolt_per_K": {"300 K": -129, "600 K": -100}}, "gap_of_these_bands_eV": 1.23}, "ground_state": {"method": "r²SCAN+rVV10", "program": "dft", "energy_above_hull_meV_per_atom": 0, "magnetic_order": "none"}, "notes_on_the_results": {"notes": ["The bands are r²SCAN's, corrected by a fit to HSE06's own levels at 40 k-points. Near the edges the fit misses a point that is left out of it by about 1 meV, on average.", "The bands have a gap of 1.23 eV, against a gap of 0.76 eV in r²SCAN with spin–orbit coupling.", "Within 0.3 eV of their bottom, the conduction bands have minima at Γ (one valley) and at the zone-boundary point k = (0, 0, 1) (one valley, 0.22 eV higher). Here k is in the reciprocal axes of the conventional cell. Valleys with a barrier of under 15 meV between them count as one.", "The undoped values hang on the gap, and the coefficient above all on the assumption that electrons and holes have the same relaxation time. At 600 and 900 K they hold only for a perfect crystal, since a real one's defects can outnumber so few carriers. At 600 K the coefficient can be tens of μV/K off, since the sums count no state over 18 kT from the Fermi level. At 300 K the gap is too wide for the sums to give them.", "A null Seebeck coefficient at one doping is where the Fermi level would lie over 0.5 eV beyond the gap, which wasn't calculated.", "The highest power factor is sought among the dopings of 10¹⁷ to 10²¹ per cm³ that give the coefficient the carriers' own sign, and leave the Fermi level within 0.5 eV of the gap. At 300 and 600 K its coefficient is under 100 μV/K in size, so the carriers' own conduction of heat would leave a poor thermoelectric."]}, "run_times": {"this_property": ["r²SCAN single point, 2 runs (8 atoms): 10 s (4×4×4 k-mesh) and 18 s (192 k-points) on 4 vCPUs (AMD EPYC).", "r²SCAN single point with band energies, 2 runs (8 atoms, 108 k-points): 11 s (bands at 8 k-points) and 34 s (bands at 102 k-points) on 4 vCPUs (AMD EPYC).", "r²SCAN+SOC single point with band energies, 5 runs (8 atoms, 96 k-points): from 21 s (bands at 6 k-points) to 55 s (bands at 60 k-points) on 16 vCPUs (Intel Xeon), summing to 3.3 min.", "Gaussian-process model of a hybrid's correction to the bands, 3 runs: 1 to 2 s each on 4 vCPUs (AMD EPYC), summing to 4 s.", "HSE06+SOC single point with band energies, 2 runs (8 atoms, 16 k-points, light settings): 3.8 min (bands at 15 k-points) and 4.0 min (bands at 19 k-points) on 16 vCPUs (Intel Xeon).", "BoltzTraP2, band interpolation and Boltzmann transport (8 atoms, 6 bands, 165 irreducible k-points): 11 s on 4 vCPUs (AMD EPYC).", "BoltzTraP2, band interpolation and search for valleys (8 atoms, 6 bands, 165 irreducible k-points): 10 s on 4 vCPUs (AMD EPYC).", "Together these used 3.1 vCPU-hours."]}}